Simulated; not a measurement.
{"formula": "Cs2PaNpS4", "space_group": "P2/m", "property": "altermagnetism and spin splitting", "method": {"name": "r²SCAN+rVV10", "program": "dft", "known_error": "Its classing of a given order agreed with a second analysis for all 137 antiferromagnets in our tests, so it is as sure as the calculated order and structure."}, "notes": ["These values belong to the calculated collinear order, which may well not be the real one, and another order would have others.", "The values leave out spin–orbit coupling.", "The remaining notes are on the crystal's structure and ground state.", "Few compounds of Pa have been made, so a missing competing phase is likelier than usual.", "A partly filled 5f shell has several states in r²SCAN, and a calculation can end in one that is up to 0.1 eV per atom above the lowest, with another gap and another ranking of the magnetic orders.", "The moments on protactinium and neptunium are the spins alone, without the orbital moment, which opposes the spin and is usually as large or larger. The real moments on protactinium and neptunium, and their order, may be quite different, or they may vanish.", "r²SCAN puts the filled 5f levels of protactinium and neptunium too high and the empty ones too low, which can close a gap.", "r²SCAN+rVV10 can give a metal moments that are too large, or that the real one lacks, and can choose the wrong order."], "caution": "The crystal's structure or ground state is in some doubt; see the notes after the results.", "values": {"is_altermagnet": false, "largest_spin_moment_within_a_sphere_μB": 3.72}, "structure": {"cell": {"a": 7.121, "b": 4.072, "c": 8.432, "beta": 105.94}, "sites": [["Cs", "1a", 0, 0, 0], ["Cs", "1e", 0.5, 0.5, 0], ["Pa", "1f", 0, 0.5, 0.5], ["Np", "1g", 0.5, 0, 0.5], ["S", "2m", 0.2249, 0, 0.6875], ["S", "2n", 0.2622, 0.5, 0.3116]], "relaxed_in": "r²SCAN+rVV10", "starting_structure": "a calculated one from the Alexandria database"}, "ground_state": {"method": "r²SCAN+rVV10", "program": "dft", "energy_above_hull_meV_per_atom": 16, "magnetic_order": "antiferromagnetic", "kind_of_order_is_decided_in_this_method": false}, "notes_on_the_results": {"notes": ["In the calculated order, spins are parallel out to 8.20 Å, and opposed in all of the Np–Np pairs at 8.43 Å and in all of the Pa–Pa pairs at 8.43 Å. The real crystal's pattern can be another.", "It isn't an altermagnet, since a translation takes one spin's atoms to the other's, which makes the two spins' bands the same at every k-point. None of the orders that were searched is one.", "The remaining notes are on the crystal's structure and ground state.", "The magnetic order is undecided, since the lowest states are too close to rank with confidence."]}}